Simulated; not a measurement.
{"formula": "Li3CuFe2O6", "space_group": "C2/m", "property": "Bader charges", "method": {"name": "r²SCAN+U (U = 3 eV on Cu and 2.5 eV on Fe), with Bader's analysis of the density", "program": "our DFT code", "known_error": "In our tests on over 100 crystals, our DFT code's and VASP's mean charges of an element differed by 0.01 e in the median, and by about 0.3 e at most, in perchlorates, where our DFT code's match a calculation with all the electrons."}, "notes": ["Sites are numbered by element in the order of the structure's list, and are given only where an element's atoms differ by 0.05 e or more.", "A Bader charge is not an oxidation state: in a salt it's usually smaller, and in an alloy it also counts how the atoms share the space.", "Our own script averages the atoms' charges, and gives any maximum of the density on a bond between two like atoms of a non-metal or metalloid to those atoms.", "The remaining notes are on the crystal's structure and ground state.", "In our tests on ten oxides and oxychlorides of divalent Cu, the gap in r²SCAN with a U missed measured ones by 0.4 eV on average, and was from 1.0 too narrow to 0.4 too wide.", "r²SCAN+U can choose the wrong magnetic order, or give one to a crystal that really has none.", "Where Cu is beyond divalent, the gap and the moments can be false: r²SCAN with a U gave both to LaCuO₃, whose films are paramagnetic metals (Wang et al., arXiv:2504.07369, 2025)."], "structure": {"cell": {"a": 12.82, "b": 2.934, "c": 5.878, "beta": 103.61}, "sites": [["Li", "2a", 0, 0, 0], ["Li", "4i", 0.3382, 0, 0.6674], ["Cu", "2c", 0, 0, 0.5], ["Fe", "4i", 0.3341, 0, 0.1712], ["O", "4i", 0.1617, 0, 0.5902], ["O", "4i", 0.1706, 0, 0.0711], ["O", "4i", 0.4963, 0, 0.2639]], "relaxed_in": "r²SCAN+U (U = 3 eV on Cu and 2.5 eV on Fe)", "starting_structure": "a calculated one from the Materials Project"}, "values": {"mean_charges_e": {"Li": 0.9, "Cu": 1.36, "Fe": 1.88, "O": -1.31}, "charges_of_unlike_sites_e": {"O1": -1.3, "O2": -1.39, "O3": -1.23}, "mean_basin_volumes_Å3": {"Li": 3.0, "Cu": 7.7, "Fe": 7.3, "O": 12.7}}, "ground_state": {"method": "r²SCAN+U", "program": "our DFT code", "energy_above_hull_meV_per_atom": 24, "magnetic_order": "antiferromagnetic"}, "run_times": {"this_property": ["Our DFT code, r²SCAN+U single point with Bader charges (24 atoms, 196 k-points, spin-polarised): 52 s on 16 vCPUs (Intel Xeon)."]}}